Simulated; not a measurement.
{"formula": "Nb2CAs", "space_group": "P6_3/mmc", "property": "the elastic constants, and the bulk, shear and Young's moduli, in a hybrid", "method": {"name": "small strains in a hybrid, starting from the crystal as relaxed in PBE0", "program": "dft", "run_in": "PBE0", "as_run": ["The DFT code strained the relaxed crystal in PBE0. Its stresses are corrected for a coarse k-mesh by runs of r²SCAN. r²SCAN has next to no gap there, so a second coarse mesh checks that correction. With unscreened exchange a metal's shear constants may be further off."], "in_general": "The crystal is strained slightly along each independent direction, in the hybrid that relaxed it and its own magnetic order. Each cell's atoms are relaxed on a coarse k-mesh, and r²SCAN's change of stress on a fine one corrects for that, except in a magnetic or correlated insulator, or where a strain nearly closes r²SCAN's gap. The moduli are Hill's means at 0 K. The DFT code relaxes the crystal and each strained cell's atoms, and gives the stresses. Our own scripts combine them and fit the constants."}, "caution": "Some of these results are doubtful; see the notes after them.", "structure": {"cell": {"a": 3.317, "c": 11.836}, "sites": [["Nb", "4f", "1/3", "2/3", 0.594], ["C", "2a", 0, 0, 0], ["As", "2c", "1/3", "2/3", 0.25]], "relaxed_in": "PBE0", "starting_structure": "a calculated one from the Materials Project"}, "values": {"bulk_modulus_in_GPa": 231, "shear_modulus_in_GPa": 152, "Young's_modulus_in_GPa": 374}, "notes_on_the_results": {"notes": ["The DFT code strained the relaxed crystal in PBE0. Its stresses are corrected for a coarse k-mesh by runs of r²SCAN. r²SCAN has next to no gap there, so a second coarse mesh checks that correction. With unscreened exchange a metal's shear constants may be further off.", "Elastic constants in GPa (atoms relaxed under strains of about 2%, x along a and y in the plane of a and b): C₁₁ = 393, C₁₂ = 116, C₁₃ = 165, C₃₃ = 414, C₄₄ = 193.", "A polycrystal, by Hill's mean: bulk modulus 231 GPa, shear modulus 152 GPa, Young's modulus 374 GPa, Poisson's ratio 0.23.", "With 243 k-points on the coarse mesh in place of 192, the bulk and shear moduli are 231 and 144 GPa, and single strains' stiffnesses move by up to 11%.", "Held at PBE0's lattice and not its own, and with its atoms relaxed, r²SCAN gives a bulk modulus of 235 GPa and a shear modulus of 136 GPa."], "on_the_method": {"caveats": ["With 243 k-points on the coarse mesh in place of 192, the bulk and shear moduli are 231 and 144 GPa, and single strains' stiffnesses move by up to 11%."]}}, "run_times": {"this_calculation": ["r²SCAN relaxation in a fixed cell for the elastic constants, 5 runs (8 atoms, 2,400 k-points): from 14 s (3 steps) to 2.2 min (4 steps) on 16 vCPUs, summing to 4.5 min.", "PBE0 relaxation in a fixed cell for the elastic constants, 4 runs (8 atoms, 192 k-points): from 54 s (3 steps) to 3.0 min (6 steps) on 16 vCPUs (AMD EPYC), summing to 7.3 min.", "r²SCAN single point for the elastic constants, 10 runs (8 atoms): from 4 s (243 k-points) to 36 s (2,400 k-points) on 4 vCPUs, summing to 2.1 min.", "r²SCAN single point for the elastic constants, 2 runs (8 atoms, 2,400 k-points): 15 to 21 s each on 16 vCPUs (AMD EPYC).", "PBE0 single point for the elastic constants, 4 runs (8 atoms, 243 k-points): 36 s to 1.8 min each on 16 vCPUs, summing to 4.4 min.", "Together these used 4.6 vCPU-hours."]}}